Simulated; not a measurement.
{"formula": "PdV2O6", "space_group": "C2/c", "property": "Seebeck coefficient against doping and temperature", "of": {"carriers": "electrons"}, "method": {"name": "Boltzmann equation at a constant relaxation time, on r²SCAN's bands with spin–orbit coupling", "program": "The DFT code and BoltzTraP2 26.3.1", "known_error": "In our tests on 18 doped crystals with gaps under 1 eV in r²SCAN, it missed 76 measured coefficients by 24 μV/K in the median, and nine in ten by under 100."}, "notes": ["BoltzTraP2 interpolated the bands from 136 k-points that symmetry leaves distinct, and misses further points near the edges by about 1 meV.", "Each mass is that of one parabolic band with as many electrons and the same conductivity or Seebeck coefficient. Those are of the electrons alone, and count the undoped crystal's own among them.", "The values without an axis are for grains of all orientations side by side. In so low a symmetry the axes are the conductivity's principal ones, which are found anew at each doping and temperature.", "While one sign of carrier conducts, the coefficient depends on how the relaxation time changes with energy, and not on its length. The second set of values has scattering in proportion to the density of states, which in doped crystals missed measurements by more, nearly always falling short, and sometimes had the wrong sign.", "The highest power factor is sought among the dopings of 10¹⁷ to 10²¹ per cm³ that give the coefficient the carriers' own sign, and leave the Fermi level within 0.5 eV of the gap.", "Doping only moves the Fermi level in the static crystal's bands, which is crude at 10²¹ per cm³. Phonon drag and polarons are left out, and whether the crystal can be so doped or so heated isn't calculated."], "caution": "Some of these results are doubtful; see the notes after them.", "values": {"net_doping_per_cm3": [1e+18, 1e+19, 1e+20, 1e+21], "seebeck_coefficient_microvolt_per_K": {"300 K": [-602, -405, -223, -97], "600 K": [-623, -520, -326, -145], "900 K": [148, -239, -365, -179]}, "seebeck_coefficient_with_scattering_by_density_of_states_microvolt_per_K": {"300 K": [-508, -311, -126, -12], "600 K": [-532, -430, -237, -76], "900 K": [219, -136, -296, -126]}, "seebeck_coefficient_by_axis_microvolt_per_K": {"best conducting": {"300 K": [-627, -430, -251, -120], "600 K": [-618, -542, -348, -159], "900 K": [237, -168, -369, -178]}, "second": {"300 K": [-581, -384, -202, -78], "600 K": [-626, -503, -309, -137], "900 K": [-25, -348, -372, -193]}, "third": {"300 K": [-585, -388, -200, -57], "600 K": [-631, -487, -292, -111], "900 K": [-62, -356, -347, -165]}}, "conductivity_over_relaxation_time_1e18_per_ohm_m_s": {"300 K": [0.01, 0.1, 0.94, 6.0], "600 K": [0.0066, 0.06, 0.58, 4.6], "900 K": [0.062, 0.07, 0.43, 3.7]}, "conductivity_over_relaxation_time_by_axis_1e18_per_ohm_m_s": {"best conducting": {"300 K": [0.013, 0.13, 1.2, 10], "600 K": [0.011, 0.094, 0.93, 8.2], "900 K": [0.13, 0.13, 0.73, 6.5]}, "second": {"300 K": [0.0091, 0.089, 0.79, 3.9], "600 K": [0.0047, 0.043, 0.41, 3.0], "900 K": [0.034, 0.044, 0.3, 2.5]}, "third": {"300 K": [0.009, 0.089, 0.78, 3.9], "600 K": [0.0044, 0.041, 0.39, 2.6], "900 K": [0.027, 0.037, 0.26, 2.0]}}, "undoped_seebeck_coefficient_microvolt_per_K": {"600 K": 214, "900 K": 196}, "undoped_seebeck_coefficient_with_scattering_by_density_of_states_microvolt_per_K": {"600 K": 246, "900 K": 258}, "undoped_seebeck_coefficient_by_axis_microvolt_per_K": {"best conducting": {"600 K": 318, "900 K": 280}, "second": {"600 K": 102, "900 K": 25}, "third": {"600 K": -31, "900 K": -12}}, "undoped_conductivity_over_relaxation_time_1e18_per_ohm_m_s": {"600 K": 0.0031, "900 K": 0.064}, "undoped_conductivity_over_relaxation_time_by_axis_1e18_per_ohm_m_s": {"best conducting": {"600 K": 0.0058, "900 K": 0.13}, "second": {"600 K": 0.002, "900 K": 0.034}, "third": {"600 K": 0.0015, "900 K": 0.026}}, "undoped_carriers_of_each_sign_per_cm3": {"600 K": 1.9e+17, "900 K": 4.9e+18}, "fermi_level_above_the_conduction_band_bottom_eV": {"300 K": [-0.11, -0.05, 0.01, 0.1], "600 K": [-0.31, -0.19, -0.07, 0.07], "900 K": [-0.4, -0.34, -0.17, 0.03]}, "conductivity_mass_in_electron_masses": {"300 K": [2.7, 2.7, 3.0, 4.7], "600 K": [4.7, 4.7, 4.9, 6.1], "900 K": [6.5, 6.5, 6.6, 7.7]}, "seebeck_mass_in_electron_masses": {"300 K": [2.3, 2.3, 2.5, 3.5], "600 K": [2.9, 2.9, 2.9, 2.9], "900 K": [2.8, 2.8, 2.8, 2.7]}, "highest_power_factor_over_relaxation_time_1e10_W_per_m_K2_s": {"300 K": 6.1, "600 K": 10, "900 K": 12}, "doping_at_that_power_factor_per_cm3": {"300 K": 5e+20, "600 K": 7e+20, "900 K": 9e+20}, "seebeck_coefficient_at_that_power_factor_microvolt_per_K": {"300 K": -128, "600 K": -177, "900 K": -188}, "gap_of_these_bands_eV": 0.78}, "structure": {"cell": {"a": 10.116, "b": 8.434, "c": 5.916, "beta": 96.75}, "sites": [["Pd", "4e", 0, 0.0607, 0.25], ["V", "8f", 0.1991, 0.4038, 0.2287], ["O", "8f", 0.1351, 0.1081, 0.7385], ["O", "8f", 0.1426, 0.2191, 0.2374], ["O", "8f", 0.1453, 0.4905, 0.9598]], "relaxed_in": "r²SCAN", "starting_structure": "a calculated one from the Alexandria database"}, "ground_state": {"method": "r²SCAN", "program": "dft", "energy_above_hull_meV_per_atom": 21, "magnetic_order": "none"}, "notes_on_the_results": {"notes": ["The undoped crystal's own electrons and holes change the coefficient by 10 μV/K or more up to 10¹⁸ per cm³ at 600 K and up to 10¹⁹ at 900 K, and the second set's often at heavier doping and lower temperature too. Those values, of which some even have their sign reversed, hang on the gap, and on giving electrons and holes the same relaxation time. r²SCAN usually makes a gap too narrow. HSE06 gives these bands a gap of 1.99 eV.", "The bands have a gap of 0.78 eV, against a gap of 0.80 eV without spin–orbit coupling.", "Within 0.3 eV of their bottom, the conduction bands have minima at Γ (one valley) and at the zone-boundary point k = (1, 0, 0) (one valley, 0.25 eV higher). Here k is in the reciprocal axes of the conventional cell. Valleys with a barrier of under 15 meV between them count as one.", "The undoped values hang on the gap, and the coefficient above all on the assumption that electrons and holes have the same relaxation time. At 300 K the gap is too wide for the sums to give them.", "The remaining notes are on the crystal's structure and ground state.", "Learned potentials relaxed some other structures of this formula and put them higher, and DFT didn't calculate them, so one may still be lower.", "In our tests on compounds of Rh, Ir, Pd, Pt or Au with oxygen or a halogen, so narrow a gap in r²SCAN was typically 45 to 65% narrower than HSE06's, which may itself be too wide."]}, "run_times": {"this_property": ["r²SCAN+SOC single point with band energies, 2 runs (18 atoms, 80 k-points): 32 s (bands at 55 k-points) and 36 s (bands at 105 k-points) on 16 vCPUs (AMD EPYC).", "BoltzTraP2, band interpolation and Boltzmann transport (18 atoms, 13 bands, 136 irreducible k-points): 5 s on 4 vCPUs (AMD EPYC).", "BoltzTraP2, band interpolation and search for valleys (18 atoms, 13 bands, 136 irreducible k-points): 3 s on 4 vCPUs (AMD EPYC).", "Together these used 19 vCPU-minutes."]}}